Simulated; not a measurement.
{"subject": "A step of wet etching: the Si–O bond of Si(OH)₃–OGa(OH)₂(H₂O), attacked in water by F⁻, with 3 further water molecules", "context": "The cluster is a free molecule that stands for one site of a silicate of Ga, with no lattice to hold it. A metal starts with at most four neighbours here, fewer than it has in many solids, and so may react far more easily than its film. Its levels include its uptake of water, which is taken to be fast, so they aren't like for like with a nonmetal's. It can take up only the case's own few waters, which it shares with any second metal, so it may still have too few. The etchant is met in ammonium fluoride and buffered HF. Clusters and etchants are crossed systematically, so this needn't be a workable etch, and one step's rate isn't a film's etch rate.", "cluster_smiles": "[OH][Ga]([OH])(<-[OH2])[O:2][Si:1](O)(O)O", "etchant_smiles": "[F-:3]", "numbered_atoms": "1 is the centre, 2 leaves it, and 3 or an atom like it attacks. Protons on N, O, S and halogens are free to move, so the names are of the starting forms.", "total_charge": -1, "method": {"search": "A learned potential (OrbMol-v2), with a correction for the solvent that we fitted to DFT, searched at random for the complexes, intermediates and saddles, with protons passing directly or by way of the other molecules. It kept only paths on which the named etchant breaks the named bond, though a water may bind the centre too, and which leave the cluster's other bonds whole. So an attack by another of the molecules, on another bond or on a capping group may be faster. It also left out structures with a further bridge to a metal, which can be much lower. Most of that search ran on a quicker network that we taught to copy the potential, which then refined the lowest. A second search tried more of the waters on each metal, and other ways of sharing them and their protons, at the minima and saddles of the likelier paths, and a third did so again at those that then seemed to decide the barrier. DFT converged those that seemed clearly lower, and ωB97M-V chose among them. B3LYP-D4 binds each of a metal's ligands about 10 kJ/mol more weakly than ωB97M-V. That, and its liking for H₃O⁺, were then allowed for in choosing those forms, the paths and the side wells. All structures are closed shells, so no path by way of radicals, or of the solid's own electrons and holes, was searched.", "structures_and_vibrations": "B3LYP-D4 in PySCF, in a C-PCM continuum of water with SMD's radii (but at least 2 Å for metals), then converged the lowest candidates, followed each saddle downhill to both its ends by relaxations in short steps, and gave the vibrations, by differences of its forces. Its basis is def2-SVP on H to F, and def2-TZVP on heavier atoms without the main groups' f functions, with diffuse functions on N, chalcogens and halogens. Every structure, vibration and energy here is from DFT or beyond. ", "energies": "Final energies are single points by PySCF, in the def2-TZVPD basis with density fitting, in SMD's continuum of water at 25 °C, with SMD18's radii for Br and I and at least 2 Å for each metal. Elements past Kr have def2's scalar-relativistic core potentials, and there is no other relativity, no spin–orbit coupling and no counterpoise correction. The second continuum is C-PCM, with 1.2 times the van der Waals radii (1.32 Å for H, and at least 2.4 Å for metals) and no surface tensions. The values in a vacuum are on the same structures. There most ions with two or more negative charges don't bind their last electrons, which only the basis holds in. CCSD(T) is a composite estimate of its basis limit in a vacuum, with ωB97M-V's solvation energy added: Hartree–Fock in quadruple zeta, MP2's correlation extrapolated from triple and quadruple zeta (both by PySCF), and Psi4's DLPNO-CCSD(T) less its local MP2 in triple zeta, with its normal cut-offs, but for a tight one on pairs and looser ones on triples. The bases are jun-cc-pV(n+d)Z for H, B to F and Al to Cl, cc-pwCVnZ for the d block, and aug-cc-pwCVnZ less its highest diffuse shell for the heavier p block, with core potentials from Cu on. The d block's outer cores and the heavier p block's d shells are correlated, and other cores are frozen. On 14 small reactions of ours, the local approximation was 0.014 eV (0.6% of their mean size) from canonical CCSD(T) on average, and at most 0.04 eV (3%), and bound every complex a little too weakly.", "charges_and_bond_orders": "Charges, Wiberg's bond orders (both in intrinsic atomic orbitals) and frontier levels are ωB97M-V's in SMD. Atoms are numbered by their lines in that point's own structure, and angles are in degrees.", "free_energies": "A free energy adds to each method's energy the zero-point and thermal terms of a rigid rotor and harmonic oscillator, with Grimme's free-rotor entropy for soft modes, at 1 mol/L. Each state is the lowest arrangement that was found for it, with no symmetry number or entropy of conformers, so values are for one bond. Changes of conformer and of hydrogen bonds, the moves of protons away from an intermediate's centre or within the reactants' and products' complexes, and a metal's uptake of water are all taken to be fast.", "barriers_and_rates": "The barrier is the largest rise in free energy along the path, from the separate reactants, their complex, or any intermediate that is reached before that rise's top. B3LYP-D4, with estimated thermal terms, judges which minima off the path are so reached. But where such a minimum seemed deep enough to raise the barrier, and its way in lay within about 30 kJ/mol of that top, ωB97M-V at 25 °C settles it for all methods. Every method's barrier is along the path that is lowest by ωB97M-V, which needn't be its own lowest. Rates are Eyring's, with no tunnelling or recrossing. The continuum is that of pure water at 25 °C at every temperature, which is a rough stand-in for a hot or concentrated bath, and its own entropy is counted in the energy. Bringing molecules together costs a gas's entropy here, so a barrier from the separate reactants probably grows too fast with temperature, by roughly 15 kJ/mol in 100 K, and these rates give no reliable activation energy."}, "known_errors": "These calculations missed their check against measurements, in every method. On 31 measured rates of molecules in water, ωB97M-V's barriers are 13 kJ/mol (17%) off on average, which is over a hundredfold in rate. It orders 49 of 53 clearly different pairs of molecules' rates rightly, but its differences are about as far off as the measured ones are large. Against 19 etch rates of Si, Ge and their compounds, each taken as one site's barrier, it's 27 kJ/mol (30%) off, and orders only 16 of 21 clear pairs rightly, so it doesn't predict selectivities. Its 22 activation energies are 30 kJ/mol (51%) too low on average. No molecule tested an oxidation, fluoride's attack on Si, or any bond of Si or Ge but Si–O, and nothing tested HfO₂, ZrO₂, a low-k film or any III–V compound but AlN. For Si–O bonds, ωB97M-V's barriers are 13 kJ/mol (19%) too high on average for four methylsiloxanes with H₃O⁺ and OH⁻, but 30 (30%) too low against six etch rates of silica. In our own tests, three new searches in place of the one, with an earlier and less thorough way of following them up, moved 102 barriers by 4 kJ/mol (6%) on average, 13 of them by over 10, and by at most 26. Converging and vibrating the structures again in a triple-zeta basis on every atom moved 21 smaller cases' barriers by 1.2 kJ/mol (1.4%) on average, and by at most 4. The forces leave out the grid's response. Adding it, on a finer grid, moved 34 structures' free energies by 0.3 kJ/mol on average (0.4% of a typical barrier), and by at most 3.", "separate_reactants": {"about": "The zero of every level is the cluster alone at 1 mol/L, and the etchant together with its waters at 1 mol/L, each in the continuum. Its metal has taken up no more water there, so the other levels include any that it then binds.", "cluster": {"centre": "Si2", "centre's_charge": 1.95, "centre's_neighbours": [{"atoms": "Si2–O5", "group": "O(Ga), which leaves", "length_ang": 1.601, "bond_order": 0.82, "charge": -1.03, "hydrogen_bonds_accepted": 0}, {"atoms": "Si2–O1", "group": "OH", "length_ang": 1.638, "bond_order": 0.75, "charge": -0.91, "hydrogen_bonds_accepted": 0, "angle_from_the_leaving_atom": 114}, {"atoms": "Si2–O3", "group": "OH", "length_ang": 1.638, "bond_order": 0.75, "charge": -0.91, "hydrogen_bonds_accepted": 0, "angle_from_the_leaving_atom": 115}, {"atoms": "Si2–O4", "group": "OH", "length_ang": 1.662, "bond_order": 0.68, "charge": -0.89, "hydrogen_bonds_accepted": 1, "angle_from_the_leaving_atom": 105}], "highest_filled_eV": -11.0, "lowest_empty_eV": 0.36}, "etchant_with_its_waters": {"molecules": "F⁻ + 3 H₂O", "highest_filled_eV": -11.043, "imaginary_modes_counted_as_real_per_cm": ["44i"]}}, "mechanism": "associative: the centre takes a new group, and the bond breaks afterwards", "lowest_path_found": [{"point": "the reactants' complex", "molecules": "GaSiH₇O₇ + F⁻ + 3 H₂O", "free_energy_at_25_C_kJ_per_mol": {"ωB97M-V": -13.2, "PBE0-D3(BJ)": -20.4, "r²SCAN-D4": -28.6, "LC-ωPBE-D3(BJ)": -8.2, "ωB97M-V in C-PCM": -26.4}, "energy_without_thermal_terms_by_ωB97M-V_kJ_per_mol": -103.3, "centre": "Si6", "centre's_charge": 1.92, "centre's_neighbours": [{"atoms": "Si6–O5", "group": "O(Ga), which leaves", "length_ang": 1.608, "bond_order": 0.81, "charge": -1.02, "hydrogen_bonds_accepted": 0}, {"atoms": "Si6–O7", "group": "OH", "length_ang": 1.638, "bond_order": 0.75, "charge": -0.96, "hydrogen_bonds_accepted": 0, "angle_from_the_leaving_atom": 114}, {"atoms": "Si6–O8", "group": "OH", "length_ang": 1.652, "bond_order": 0.71, "charge": -0.92, "hydrogen_bonds_accepted": 1, "angle_from_the_leaving_atom": 111}, {"atoms": "Si6–O9", "group": "OH", "length_ang": 1.647, "bond_order": 0.73, "charge": -0.92, "hydrogen_bonds_accepted": 0, "angle_from_the_leaving_atom": 107}]}, {"point": "saddle 1", "what": "Between the two ends of its descents, Si6–F10 forms.", "unstable_mode_per_cm": "197i", "that_mode_mostly_changes": ["Si6–F10"], "free_energy_at_25_C_kJ_per_mol": {"ωB97M-V": 47.6, "PBE0-D3(BJ)": 50.0, "r²SCAN-D4": 38.2, "LC-ωPBE-D3(BJ)": 57.1, "ωB97M-V in C-PCM": 40.3}, "energy_without_thermal_terms_by_ωB97M-V_kJ_per_mol": -36.0, "centre": "Si6", "centre's_charge": 1.92, "centre's_neighbours": [{"atoms": "Si6–O5", "group": "OH(Ga), which leaves", "length_ang": 1.699, "bond_order": 0.59, "charge": -0.84, "hydrogen_bonds_accepted": 0}, {"atoms": "Si6–O7", "group": "OH", "length_ang": 1.645, "bond_order": 0.75, "charge": -0.91, "hydrogen_bonds_accepted": 0, "angle_from_the_leaving_atom": 117}, {"atoms": "Si6–O8", "group": "OH", "length_ang": 1.659, "bond_order": 0.7, "charge": -0.96, "hydrogen_bonds_accepted": 0, "angle_from_the_leaving_atom": 99}, {"atoms": "Si6–O9", "group": "OH", "length_ang": 1.65, "bond_order": 0.74, "charge": -0.91, "hydrogen_bonds_accepted": 0, "angle_from_the_leaving_atom": 114}, {"atoms": "Si6–F10", "group": "F", "length_ang": 2.213, "bond_order": 0.22, "charge": -0.69, "hydrogen_bonds_accepted": 2, "angle_from_the_leaving_atom": 82}], "other_imaginary_modes_counted_as_real_per_cm": ["18i"]}, {"point": "intermediate 1", "what": "an adduct", "molecules": "GaSiH₇O₇F⁻ + 3 H₂O", "free_energy_at_25_C_kJ_per_mol": {"ωB97M-V": -1.0, "PBE0-D3(BJ)": 3.8, "r²SCAN-D4": -7.7, "LC-ωPBE-D3(BJ)": 8.0, "ωB97M-V in C-PCM": -17.4}, "energy_without_thermal_terms_by_ωB97M-V_kJ_per_mol": -92.0, "centre": "Si6", "centre's_charge": 1.92, "centre's_neighbours": [{"atoms": "Si6–O5", "group": "OH(Ga), which leaves", "length_ang": 1.79, "bond_order": 0.47, "charge": -0.84, "hydrogen_bonds_accepted": 0}, {"atoms": "Si6–O7", "group": "OH", "length_ang": 1.684, "bond_order": 0.67, "charge": -0.89, "hydrogen_bonds_accepted": 1, "angle_from_the_leaving_atom": 90}, {"atoms": "Si6–O8", "group": "OH", "length_ang": 1.673, "bond_order": 0.7, "charge": -0.92, "hydrogen_bonds_accepted": 0, "angle_from_the_leaving_atom": 90}, {"atoms": "Si6–O9", "group": "OH", "length_ang": 1.677, "bond_order": 0.68, "charge": -0.88, "hydrogen_bonds_accepted": 0, "angle_from_the_leaving_atom": 86}, {"atoms": "Si6–F10", "group": "F", "length_ang": 1.732, "bond_order": 0.49, "charge": -0.66, "hydrogen_bonds_accepted": 0, "angle_from_the_leaving_atom": 177}]}, {"point": "saddle 2", "what": "Between the two ends of its descents, Si6–O5 breaks.", "unstable_mode_per_cm": "137i", "that_mode_mostly_changes": ["O5–Si6"], "free_energy_at_25_C_kJ_per_mol": {"ωB97M-V": 10.2, "PBE0-D3(BJ)": 12.2, "r²SCAN-D4": 1.5, "LC-ωPBE-D3(BJ)": 22.2, "ωB97M-V in C-PCM": -7.5}, "energy_without_thermal_terms_by_ωB97M-V_kJ_per_mol": -76.4, "centre": "Si6", "centre's_charge": 1.94, "centre's_neighbours": [{"atoms": "Si6–O5", "group": "OH(Ga), which leaves", "length_ang": 2.279, "bond_order": 0.22, "charge": -0.87, "hydrogen_bonds_accepted": 0}, {"atoms": "Si6–O7", "group": "OH", "length_ang": 1.639, "bond_order": 0.76, "charge": -0.94, "hydrogen_bonds_accepted": 0, "angle_from_the_leaving_atom": 86}, {"atoms": "Si6–O8", "group": "OH", "length_ang": 1.657, "bond_order": 0.72, "charge": -0.93, "hydrogen_bonds_accepted": 0, "angle_from_the_leaving_atom": 81}, {"atoms": "Si6–O9", "group": "OH", "length_ang": 1.635, "bond_order": 0.77, "charge": -0.94, "hydrogen_bonds_accepted": 0, "angle_from_the_leaving_atom": 86}, {"atoms": "Si6–F10", "group": "F", "length_ang": 1.656, "bond_order": 0.54, "charge": -0.64, "hydrogen_bonds_accepted": 0, "angle_from_the_leaving_atom": 175}]}, {"point": "the products' complex", "molecules": "GaH₄O₄⁻ + SiH₃O₃F + 3 H₂O", "free_energy_at_25_C_kJ_per_mol": {"ωB97M-V": -11.7, "PBE0-D3(BJ)": -18.7, "r²SCAN-D4": -26.5, "LC-ωPBE-D3(BJ)": -3.8, "ωB97M-V in C-PCM": -28.2}, "energy_without_thermal_terms_by_ωB97M-V_kJ_per_mol": -89.6, "centre": "Si6", "centre's_charge": 1.98, "centre's_neighbours": [{"atoms": "Si6–O5", "group": "OH(Ga), which leaves", "length_ang": 3.584, "bond_order": 0, "charge": -0.88, "hydrogen_bonds_accepted": 1}, {"atoms": "Si6–O7", "group": "OH", "length_ang": 1.628, "bond_order": 0.76, "charge": -0.93, "hydrogen_bonds_accepted": 1}, {"atoms": "Si6–O8", "group": "OH", "length_ang": 1.622, "bond_order": 0.79, "charge": -0.95, "hydrogen_bonds_accepted": 0}, {"atoms": "Si6–O9", "group": "OH", "length_ang": 1.621, "bond_order": 0.79, "charge": -0.95, "hydrogen_bonds_accepted": 0}, {"atoms": "Si6–F10", "group": "F", "length_ang": 1.613, "bond_order": 0.61, "charge": -0.59, "hydrogen_bonds_accepted": 0}]}], "barrier": {"at_25_C_kJ_per_mol": {"ωB97M-V": 60.8, "PBE0-D3(BJ)": 70.4, "r²SCAN-D4": 66.8, "LC-ωPBE-D3(BJ)": 65.3, "ωB97M-V in C-PCM": 66.7}, "range_over_the_methods_kJ_per_mol": 9.6, "that_range_as_percent_of_ωB97M-V's_barrier": 16, "by_ωB97M-V_it_runs": "from the reactants' complex to saddle 1", "its_parts_by_ωB97M-V_kJ_per_mol": {"energy_in_a_vacuum": 67.2, "the_continuum": 0.1, "zero_point_energy": -4.3, "thermal_enthalpy": 1.1, "minus_T_times_entropy": -3.3}, "the_same_rise_by_the_structures'_B3LYP-D4_kJ_per_mol": 79.8}, "rates": [{"celsius": 25, "barrier_by_ωB97M-V_kJ_per_mol": 60.8, "log10_of_the_rate_per_second_with_1_mol_per_L_of_etchant": {"ωB97M-V": 2.1, "PBE0-D3(BJ)": 0.5, "r²SCAN-D4": 1.1, "LC-ωPBE-D3(BJ)": 1.3, "ωB97M-V in C-PCM": 1.1}}, {"celsius": 80, "barrier_by_ωB97M-V_kJ_per_mol": 60.7, "log10_of_the_rate_per_second_with_1_mol_per_L_of_etchant": {"ωB97M-V": 3.9, "PBE0-D3(BJ)": 2.5, "r²SCAN-D4": 3.0, "LC-ωPBE-D3(BJ)": 2.5, "ωB97M-V in C-PCM": 3.1}}], "another_path": {"mechanism": "associative: the centre takes a new group, and the bond breaks afterwards", "points": ["the reactants' complex", {"point": "saddle 3", "what": "Between the two ends of its descents, Si6–F10 forms.", "unstable_mode_per_cm": "182i", "that_mode_mostly_changes": ["Si6–F10"], "free_energy_at_25_C_kJ_per_mol": {"ωB97M-V": 33.6, "PBE0-D3(BJ)": 33.8, "r²SCAN-D4": 22.7, "LC-ωPBE-D3(BJ)": 41.8, "ωB97M-V in C-PCM": 22.8}, "energy_without_thermal_terms_by_ωB97M-V_kJ_per_mol": -59.0, "centre": "Si6", "centre's_charge": 1.89, "centre's_neighbours": [{"atoms": "Si6–O5", "group": "O(Ga), which leaves", "length_ang": 1.615, "bond_order": 0.79, "charge": -1.02, "hydrogen_bonds_accepted": 0}, {"atoms": "Si6–O7", "group": "OH", "length_ang": 1.661, "bond_order": 0.72, "charge": -0.92, "hydrogen_bonds_accepted": 0, "angle_from_the_leaving_atom": 117}, {"atoms": "Si6–O8", "group": "OH", "length_ang": 1.706, "bond_order": 0.61, "charge": -0.91, "hydrogen_bonds_accepted": 1, "angle_from_the_leaving_atom": 99}, {"atoms": "Si6–O9", "group": "OH", "length_ang": 1.678, "bond_order": 0.68, "charge": -0.89, "hydrogen_bonds_accepted": 1, "angle_from_the_leaving_atom": 121}, {"atoms": "Si6–F10", "group": "F", "length_ang": 2.162, "bond_order": 0.24, "charge": -0.69, "hydrogen_bonds_accepted": 1, "angle_from_the_leaving_atom": 87}]}, {"point": "intermediate 2", "what": "an adduct", "molecules": "GaSiH₇O₇F⁻ + 3 H₂O", "free_energy_at_25_C_kJ_per_mol": {"ωB97M-V": 27.6, "PBE0-D3(BJ)": 28.0, "r²SCAN-D4": 16.0, "LC-ωPBE-D3(BJ)": 35.9, "ωB97M-V in C-PCM": 19.0}, "energy_without_thermal_terms_by_ωB97M-V_kJ_per_mol": -69.7, "centre": "Si6", "centre's_charge": 1.89, "centre's_neighbours": [{"atoms": "Si6–O5", "group": "O(Ga), which leaves", "length_ang": 1.643, "bond_order": 0.74, "charge": -1.02, "hydrogen_bonds_accepted": 0}, {"atoms": "Si6–O7", "group": "OH", "length_ang": 1.684, "bond_order": 0.7, "charge": -0.93, "hydrogen_bonds_accepted": 0, "angle_from_the_leaving_atom": 116}, {"atoms": "Si6–O8", "group": "OH", "length_ang": 1.702, "bond_order": 0.64, "charge": -0.89, "hydrogen_bonds_accepted": 1, "angle_from_the_leaving_atom": 122}, {"atoms": "Si6–O9", "group": "OH", "length_ang": 1.779, "bond_order": 0.53, "charge": -0.91, "hydrogen_bonds_accepted": 1, "angle_from_the_leaving_atom": 96}, {"atoms": "Si6–F10", "group": "F", "length_ang": 1.788, "bond_order": 0.43, "charge": -0.64, "hydrogen_bonds_accepted": 1, "angle_from_the_leaving_atom": 91}]}, {"point": "saddle 4", "what": "Between the two ends of its descents, H16 moves from O4 to O9.", "unstable_mode_per_cm": "727i", "that_mode_mostly_changes": ["O9–H16", "O4–H16"], "free_energy_at_25_C_kJ_per_mol": {"ωB97M-V": 25.4, "PBE0-D3(BJ)": 23.2, "r²SCAN-D4": 10.1, "LC-ωPBE-D3(BJ)": 31.4, "ωB97M-V in C-PCM": 11.0}, "energy_without_thermal_terms_by_ωB97M-V_kJ_per_mol": -60.1, "note": "By ωB97M-V, with the thermal terms, it lies under a neighbouring minimum, and so is no barrier from that side.", "centre": "Si6", "centre's_charge": 1.89, "centre's_neighbours": [{"atoms": "Si6–O5", "group": "O(Ga), which leaves", "length_ang": 1.645, "bond_order": 0.75, "charge": -1.03, "hydrogen_bonds_accepted": 0}, {"atoms": "Si6–O7", "group": "OH", "length_ang": 1.683, "bond_order": 0.7, "charge": -0.93, "hydrogen_bonds_accepted": 0, "angle_from_the_leaving_atom": 120}, {"atoms": "Si6–O8", "group": "OH", "length_ang": 1.696, "bond_order": 0.65, "charge": -0.9, "hydrogen_bonds_accepted": 1, "angle_from_the_leaving_atom": 117}, {"atoms": "Si6–O9", "group": "OH", "length_ang": 1.84, "bond_order": 0.45, "charge": -0.82, "hydrogen_bonds_accepted": 1, "angle_from_the_leaving_atom": 95}, {"atoms": "Si6–F10", "group": "F", "length_ang": 1.744, "bond_order": 0.48, "charge": -0.67, "hydrogen_bonds_accepted": 0, "angle_from_the_leaving_atom": 92}], "other_changing_bonds": [{"atoms": "O4–H16", "length_ang": 1.177, "bond_order": 0.45}, {"atoms": "O9–H16", "length_ang": 1.255, "bond_order": 0.38}]}, {"point": "intermediate 3", "what": "an adduct", "molecules": "GaSiH₇O₇F⁻ + 3 H₂O", "free_energy_at_25_C_kJ_per_mol": {"ωB97M-V": 11.0, "PBE0-D3(BJ)": 14.0, "r²SCAN-D4": 2.4, "LC-ωPBE-D3(BJ)": 19.1, "ωB97M-V in C-PCM": -2.6}, "energy_without_thermal_terms_by_ωB97M-V_kJ_per_mol": -74.5, "centre": "Si6", "centre's_charge": 1.9, "centre's_neighbours": [{"atoms": "Si6–O5", "group": "O(Ga), which leaves", "length_ang": 1.616, "bond_order": 0.78, "charge": -1.03, "hydrogen_bonds_accepted": 0}, {"atoms": "Si6–O7", "group": "OH", "length_ang": 1.67, "bond_order": 0.71, "charge": -0.92, "hydrogen_bonds_accepted": 0, "angle_from_the_leaving_atom": 117}, {"atoms": "Si6–O8", "group": "OH", "length_ang": 1.672, "bond_order": 0.7, "charge": -0.93, "hydrogen_bonds_accepted": 0, "angle_from_the_leaving_atom": 121}, {"atoms": "Si6–O9", "group": "OH₂", "length_ang": 1.931, "bond_order": 0.37, "charge": -0.72, "hydrogen_bonds_accepted": 0, "angle_from_the_leaving_atom": 93}, {"atoms": "Si6–F10", "group": "F", "length_ang": 1.742, "bond_order": 0.47, "charge": -0.63, "hydrogen_bonds_accepted": 1, "angle_from_the_leaving_atom": 94}]}, {"point": "saddle 5", "what": "Between the two ends of its descents, H20 moves from O9 to O13, H24 moves from O12 to O5 and H25 moves from O13 to O12.", "unstable_mode_per_cm": "615i", "that_mode_mostly_changes": ["O12–H25", "O13–H25"], "free_energy_at_25_C_kJ_per_mol": {"ωB97M-V": 50.5, "PBE0-D3(BJ)": 46.4, "r²SCAN-D4": 30.2, "LC-ωPBE-D3(BJ)": 53.7, "ωB97M-V in C-PCM": 46.5}, "energy_without_thermal_terms_by_ωB97M-V_kJ_per_mol": -25.2, "centre": "Si6", "centre's_charge": 1.89, "centre's_neighbours": [{"atoms": "Si6–O5", "group": "O(Ga), which leaves", "length_ang": 1.655, "bond_order": 0.71, "charge": -1.01, "hydrogen_bonds_accepted": 1}, {"atoms": "Si6–O7", "group": "OH", "length_ang": 1.682, "bond_order": 0.69, "charge": -0.93, "hydrogen_bonds_accepted": 0, "angle_from_the_leaving_atom": 118}, {"atoms": "Si6–O8", "group": "OH", "length_ang": 1.686, "bond_order": 0.69, "charge": -0.93, "hydrogen_bonds_accepted": 0, "angle_from_the_leaving_atom": 119}, {"atoms": "Si6–O9", "group": "OH", "length_ang": 1.793, "bond_order": 0.51, "charge": -0.86, "hydrogen_bonds_accepted": 1, "angle_from_the_leaving_atom": 95}, {"atoms": "Si6–F10", "group": "F", "length_ang": 1.779, "bond_order": 0.44, "charge": -0.64, "hydrogen_bonds_accepted": 0, "angle_from_the_leaving_atom": 92}], "other_changing_bonds": [{"atoms": "O5–H24", "length_ang": 1.59, "bond_order": 0.14}, {"atoms": "O9–H20", "length_ang": 1.424, "bond_order": 0.25}, {"atoms": "O12–H25", "length_ang": 1.267, "bond_order": 0.37}, {"atoms": "O13–H20", "length_ang": 1.068, "bond_order": 0.59}, {"atoms": "O13–H25", "length_ang": 1.159, "bond_order": 0.47}]}, "intermediate 1", "saddle 2", "the products' complex"], "barrier_at_25_C_kJ_per_mol": {"ωB97M-V": 63.8, "PBE0-D3(BJ)": 66.8, "r²SCAN-D4": 58.8, "LC-ωPBE-D3(BJ)": 61.9, "ωB97M-V in C-PCM": 72.9}}, "net_reaction": {"about": "That bond's reaction with the neutral reagent, between separate molecules in the continuum with no explicit water, each at 1 mol/L but for water, which is pure. Against eight measured equilibria, ωB97M-V's net reactions are 28 kJ/mol (109%) too favourable for the four in which HF replaces a borate's OH, and 6 (47%) off on average for the rest. Against the NBS tables (Wagman et al., J. Phys. Chem. Ref. Data 11, Suppl. 2, 1982), ωB97M-V in SMD hydrates a lone HF 14 kJ/mol (43%) too weakly, and a water 4 kJ/mol (16%) too strongly, which by itself makes the side with HF too high.", "smiles": "F + O[Si](O)(O)[O][Ga]([OH])([OH])<-[OH2] >> O[Si](O)(O)F + [OH][Ga]([OH])([OH])<-[OH2]", "free_energy_at_25_C_kJ_per_mol": {"ωB97M-V": -23.9, "PBE0-D3(BJ)": -20.4, "r²SCAN-D4": -24.4, "LC-ωPBE-D3(BJ)": -20.9, "CCSD(T)": -24.7, "ωB97M-V in C-PCM": -15.3}, "energy_without_thermal_terms_by_ωB97M-V_kJ_per_mol": -3.7}, "other_saddles_or_held_points": {"about": "These are the structures' own B3LYP-D4 energies, with no thermal terms, above the reactants' complex. None is on the paths above.", "list": [{"between": ["intermediate 1", "a side reaction's product"], "is_a_saddle": true, "energy_kJ_per_mol": 80.3, "changing_bonds_ang": ["Ga–O 2.81", "O–H 1.38", "O–H 1.02", "O–H 1.20", "O–H 1.22", "O–H 1.09"]}, {"between": ["the reactants' complex", "intermediate 3"], "is_a_saddle": true, "energy_kJ_per_mol": 91.0, "changing_bonds_ang": ["Si–F 2.54", "O–H 1.06", "O–H 1.44"]}]}, "starts_in_the_search": 29878, "series": ["Si(OH)₃ bound to a metal through O, in which what changes is the group that leaves", "Si(OH)₃–OGa(OH)₂(H₂O) with each etchant"], "structures_ang": {"the separate cluster": ["O 2.175 2.097 0.348", "Si 1.292 0.785 0.771", "O 1.664 0.654 2.360", "O 1.770 -0.565 -0.073", "O -0.274 0.920 0.463", "Ga -1.566 0.011 -0.479", "O -2.852 -0.854 0.489", "O -2.176 1.030 -1.864", "O -0.407 -1.412 -1.295", "H 2.099 2.431 -0.558", "H 1.258 -0.062 2.871", "H 2.695 -0.855 -0.067", "H -2.488 -1.242 1.300", "H -3.017 0.698 -2.213", "H 0.519 -1.312 -0.933", "H -0.692 -2.325 -1.120"], "the reactants' complex": ["O -1.856 -2.081 0.145", "Ga -0.158 -1.963 -0.585", "O 0.584 -3.463 -1.336", "O 1.004 -1.376 0.853", "O -0.220 -0.635 -1.851", "Si 0.139 0.931 -1.918", "O 1.747 1.240 -1.922", "O -0.508 1.755 -0.641", "O -0.470 1.489 -3.343", "F 2.787 0.202 0.221", "O 1.370 2.132 1.448", "O -2.338 0.437 0.872", "O -0.198 0.168 2.631", "H -1.913 -2.722 0.870", "H 0.652 -4.189 -0.697", "H 0.512 -0.865 1.572", "H 1.791 -0.756 0.574", "H 2.237 0.870 -1.134", "H -1.251 1.324 -0.144", "H -0.370 2.432 -3.540", "H 2.017 1.478 1.090", "H 0.702 2.181 0.730", "H -2.293 -0.527 0.612", "H -3.276 0.665 0.951", "H 0.361 0.941 2.373", "H -1.051 0.334 2.170"], "saddle 1": ["O 0.238 2.478 -0.287", "Ga 1.488 1.365 0.490", "O 2.969 1.392 -0.584", "O 1.733 1.520 2.315", "O 0.792 -0.470 0.368", "Si 0.003 -1.397 1.553", "O 0.280 -3.018 1.526", "O 0.946 -1.019 2.864", "O -1.448 -0.777 2.038", "F -1.233 -1.993 -0.183", "O 0.363 -1.124 -2.080", "O -0.830 1.314 -2.451", "O -2.917 -0.190 -1.255", "H -0.494 2.682 0.315", "H 3.676 0.829 -0.236", "H 1.249 -0.080 2.878", "H 1.216 2.248 2.691", "H -0.239 -3.452 0.830", "H 0.673 -0.731 -0.617", "H -2.154 -0.906 1.387", "H -0.051 -0.281 -2.387", "H -0.379 -1.641 -1.694", "H -0.826 1.912 -3.213", "H -0.432 1.820 -1.688", "H -2.288 0.398 -1.722", "H -2.337 -0.881 -0.859"], "intermediate 1": ["O 3.093 0.877 -0.904", "Ga 1.250 0.950 -0.925", "O 0.383 0.369 -2.462", "O 0.660 2.705 -0.762", "O 0.565 0.017 0.605", "Si 0.525 -1.764 0.775", "O -1.134 -1.750 0.484", "O 1.032 -1.617 2.363", "O 1.617 -1.799 -0.496", "F 0.526 -3.493 0.875", "O -2.139 -0.065 -1.492", "O -2.019 2.434 -0.265", "O -1.125 1.435 2.093", "H 3.368 -0.046 -0.792", "H 0.720 -0.496 -2.739", "H 1.086 3.163 -0.023", "H -1.072 2.634 -0.482", "H -1.540 -2.628 0.506", "H 1.099 -2.465 2.824", "H 1.865 -2.685 -0.794", "H -2.172 1.566 -0.711", "H -1.276 0.086 -1.955", "H -1.881 -0.670 -0.761", "H -1.594 1.839 1.315", "H -1.783 0.869 2.525", "H -0.053 0.534 1.197"], "saddle 2": ["O 1.671 0.501 2.183", "Ga 0.439 1.120 0.933", "O 1.289 1.771 -0.599", "O -0.804 2.346 1.584", "O -0.699 -0.293 0.504", "Si -2.797 -0.199 -0.380", "O -2.067 -0.312 -1.843", "O -2.961 -1.564 0.544", "O -2.918 1.261 0.345", "F -4.346 -0.250 -0.964", "O 0.957 -2.218 -0.703", "O 0.612 -0.050 -2.409", "O 3.042 -1.484 0.982", "H 2.254 1.207 2.501", "H 2.248 1.837 -0.475", "H -0.614 3.253 1.305", "H 0.827 0.210 -3.317", "H -1.093 -0.215 -1.947", "H 2.582 -0.757 1.486", "H -2.148 1.682 0.812", "H -0.191 -1.045 0.123", "H 1.739 -2.005 -0.141", "H 0.940 0.685 -1.814", "H -2.181 -1.741 1.091", "H 3.231 -2.169 1.640", "H 0.988 -1.572 -1.440"], "the products' complex": ["O 1.226 0.502 1.545", "Ga 0.640 1.967 0.535", "O 1.655 3.483 0.852", "O -1.155 2.384 0.823", "O 0.627 1.404 -1.252", "Si -2.461 -0.386 -0.926", "O -1.032 -0.511 -1.696", "O -2.514 -1.320 0.400", "O -2.896 1.153 -0.665", "F -3.589 -0.977 -1.915", "O 0.753 -2.509 -1.070", "O -0.164 -1.823 1.493", "O 2.927 -0.948 -0.109", "H 1.573 0.760 2.412", "H 2.602 3.279 0.858", "H -1.391 2.385 1.763", "H 0.323 -0.960 1.566", "H -0.364 0.254 -1.566", "H 2.389 -0.414 0.521", "H -2.269 1.678 -0.069", "H 1.506 1.106 -1.529", "H 0.075 -1.883 -1.418", "H 0.236 -2.253 0.707", "H -1.643 -1.515 0.864", "H 2.268 -1.543 -0.521", "H 0.680 -3.314 -1.604"], "saddle 3": ["O 2.350 -0.328 2.496", "Ga 1.186 -0.789 1.150", "O 1.038 -2.617 0.937", "O 1.971 -0.098 -0.504", "O -0.474 -0.058 1.307", "Si -1.648 0.603 0.417", "O -2.850 1.418 1.224", "O -2.528 -0.815 0.060", "O -1.367 1.042 -1.178", "F -0.637 2.489 0.720", "O 1.743 2.479 -0.212", "O -0.900 -2.817 -0.995", "O 0.310 -0.778 -2.420", "H 2.324 0.624 2.672", "H 1.893 -3.047 0.785", "H 1.950 0.917 -0.459", "H 1.411 -0.369 -1.304", "H -2.551 2.307 1.471", "H -3.312 -0.684 -0.492", "H -0.944 1.913 -1.230", "H 0.827 2.525 0.205", "H 2.357 2.808 0.462", "H -0.189 -2.861 -0.308", "H -1.542 -2.167 -0.622", "H -0.340 -0.091 -2.143", "H -0.077 -1.604 -2.036"], "intermediate 2": ["O 3.022 0.635 -1.144", "Ga 1.398 -0.224 -1.035", "O 1.023 -1.516 -2.309", "O 1.432 -1.187 0.674", "O 0.045 0.978 -1.002", "Si -1.212 1.390 -0.026", "O -2.048 2.791 -0.446", "O -1.731 0.375 1.237", "O -0.245 2.292 1.165", "F -2.351 0.457 -1.041", "O -0.959 -2.234 0.923", "O 1.500 0.731 2.452", "O -1.606 -2.077 -1.778", "H 3.751 0.011 -1.281", "H 1.649 -2.255 -2.289", "H 0.557 -1.679 0.816", "H 1.506 -0.510 1.424", "H -2.716 2.632 -1.127", "H -1.368 0.641 2.095", "H 0.232 3.035 0.772", "H -1.209 -2.365 -0.024", "H -1.344 -1.345 1.121", "H 2.368 1.161 2.470", "H 0.889 1.378 1.989", "H -1.920 -1.167 -1.585", "H -0.664 -1.948 -2.051"], "saddle 4": ["O 0.834 -1.571 2.341", "Ga 0.191 -0.071 1.461", "O -0.415 1.328 2.503", "O 1.615 0.488 0.274", "O -1.128 -0.584 0.297", "Si -1.041 -0.870 -1.321", "O -1.163 -2.446 -1.897", "O -0.768 0.461 -2.336", "O 0.785 -1.099 -1.345", "F -2.761 -0.663 -1.527", "O 0.608 2.607 -1.118", "O -1.077 3.409 0.921", "O 1.501 -3.244 0.290", "H 1.545 -1.361 2.965", "H 0.198 1.560 3.216", "H 1.329 -0.257 -0.590", "H 1.403 1.373 -0.123", "H -2.081 -2.716 -2.042", "H -1.598 0.871 -2.619", "H 1.048 -1.954 -0.930", "H -0.038 2.943 -0.451", "H 0.116 1.913 -1.612", "H -0.867 2.662 1.544", "H -2.018 3.308 0.714", "H 2.456 -3.402 0.293", "H 1.329 -2.685 1.093"], "intermediate 3": ["O -1.201 -2.468 0.121", "Ga 0.397 -1.550 -0.179", "O 1.927 -2.437 0.412", "O 0.486 -1.175 -2.010", "O 0.302 -0.089 0.922", "Si 0.154 1.518 0.838", "O -0.715 2.271 2.050", "O 0.640 2.366 -0.518", "O -1.541 1.411 -0.079", "F 1.670 1.834 1.637", "O -1.319 0.676 -2.605", "O -3.047 -0.629 0.699", "O 3.504 -0.332 1.317", "H -1.413 -3.100 -0.582", "H 2.291 -3.030 -0.261", "H -0.913 1.355 -3.163", "H 1.379 -0.910 -2.274", "H -0.169 2.517 2.810", "H 1.557 2.671 -0.464", "H -2.140 0.691 0.285", "H -1.458 1.202 -1.060", "H -0.605 -0.014 -2.461", "H -2.406 -1.371 0.497", "H -3.205 -0.680 1.653", "H 2.840 0.374 1.431", "H 2.986 -1.103 0.984"], "saddle 5": ["O -2.019 -1.341 -1.943", "Ga -1.601 -1.246 -0.129", "O -3.179 -1.145 0.845", "O -0.648 -2.765 0.426", "O -0.394 0.124 0.235", "Si -0.747 1.706 0.572", "O -0.399 2.853 -0.608", "O -1.438 2.077 2.064", "O 0.864 2.067 1.271", "F -2.386 1.540 -0.102", "O 1.948 -2.867 -0.182", "O 1.778 -0.358 -1.112", "O 2.929 1.421 0.043", "H -1.215 -1.383 -2.481", "H -3.507 -0.235 0.774", "H -1.121 -3.585 0.224", "H 0.966 1.691 2.157", "H -1.111 2.940 -1.257", "H -2.401 1.979 2.063", "H 2.068 1.764 0.576", "H 0.968 -2.890 0.031", "H 2.076 -3.541 -0.867", "H 2.000 -1.285 -0.817", "H 0.895 -0.174 -0.648", "H 2.487 0.533 -0.556", "H 3.190 2.121 -0.578"]}, "run_times": ["search by a learned potential (OrbMol-v2) plus a model of solvation, 3 runs (26 atoms): 703 to 998 s each on 32 vCPUs (AMD EPYC, Intel Xeon).", "convergence of saddles, with the descents to their ends, by B3LYP-D4 in C-PCM water, in PySCF, 13 runs (26 atoms): 543 to 1,441 s each on 8 vCPUs (AMD EPYC).", "relaxation of the lowest candidates by B3LYP-D4 in C-PCM water, in PySCF, 8 runs (16 to 26 atoms): 218 to 678 s each on 8 vCPUs (AMD EPYC, Intel Xeon).", "search by a learned potential (OrbMol-v2) plus a model of solvation, 5 runs (10 to 26 atoms): 97 to 1,961 s each on 16 vCPUs (AMD EPYC, Intel Xeon).", "vibrations by B3LYP-D4 in C-PCM water, in PySCF, 11 runs (26 atoms): 514 to 1,011 s each on 32 vCPUs (AMD EPYC, Intel Xeon).", "def2-TZVPD single points in PySCF, in four functionals in SMD water, and in ωB97M-V also in C-PCM and a vacuum, 12 runs (26 atoms): 584 to 729 s each on 8 vCPUs (AMD EPYC, Intel Xeon).", "vibrations by B3LYP-D4 in C-PCM water, in PySCF (16 atoms): 233 s on 16 vCPUs (AMD EPYC).", "relaxation of the lowest candidates by B3LYP-D4 in C-PCM water, in PySCF, 4 runs (2 to 10 atoms): 12 to 149 s each on 4 vCPUs (AMD EPYC, Intel Xeon).", "vibrations by B3LYP-D4 in C-PCM water, in PySCF, 4 runs (2 to 10 atoms): 7 to 166 s each on 4 vCPUs (AMD EPYC, Intel Xeon).", "search by a learned potential (OrbMol-v2) plus a model of solvation, 3 runs (2 to 10 atoms): 11 to 220 s each on 4 vCPUs (AMD EPYC).", "def2-TZVPD single points in PySCF, in four functionals in SMD water, and in ωB97M-V also in C-PCM and a vacuum, 5 runs (2 to 16 atoms): 11 to 348 s each on 4 vCPUs (AMD EPYC, Intel Xeon)."]}